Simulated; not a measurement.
{"formula": "Sr2NCl", "space_group": "R-3m", "property": "band gap under pressure", "method": {"name": "r²SCAN, from cells of slightly less and more volume with the shape and atoms relaxed, at 0 K", "program": "dft", "known_error": "In our tests of r²SCAN on nine mostly stiff crystals without moments, the gap's dE/d ln V was on average 1.0 eV from the measured one and its dE/dP 7 meV per GPa, though a soft crystal's error per GPa can be many times that."}, "notes": ["The remaining notes are on the crystal's structure and ground state.", "The gap in r²SCAN is typically 20 to 30% too narrow, by our tests."], "structure": {"cell": {"a": 3.889, "c": 21.106}, "sites": [["Sr", "6c", 0, 0, 0.2698], ["N", "3a", 0, 0, 0], ["Cl", "3b", 0, 0, 0.5]], "relaxed_in": "r²SCAN", "starting_structure": "a measured one from the Crystallography Open Database"}, "values": {"gap_slope_with_pressure_meV_per_GPa": -43.1, "gap_slope_with_log_volume_eV": 2.28, "least_direct_gap_slope_with_log_volume_eV": 2.28, "hydrostatic_bulk_modulus_GPa": 53.0}, "ground_state": {"method": "r²SCAN", "program": "dft", "energy_above_hull_meV_per_atom": 0, "band_gap_eV": 2.21, "magnetic_order": "none"}, "notes_on_the_results": {"notes": ["With 2% less and more volume (steps of 0.02 in ln V), and the shape and atoms relaxed, the pressure changes by +1.11 and −1.01 GPa, which is a bulk modulus of 53.0 GPa. Each 1% of volume changes a by 0.32% and c by 0.37%.", "The r²SCAN gap changes by −46 meV when squeezed and by +45 meV when stretched, so dE/d ln V is 2.28 eV and dE/dP is −43.1 meV per GPa.", "The gap stays direct, so the least direct gap has nearly the same slope."]}, "run_times": {"this_property": ["r²SCAN relaxation in a fixed cell, 5 runs (4 atoms, 500 k-points): from 8 s (1 step) to 10 s (3 steps) on 4 vCPUs (AMD EPYC), summing to 44 s.", "r²SCAN single point with band energies, 3 runs (4 atoms, 108 k-points, bands at 46 k-points): 7 s each on 4 vCPUs (AMD EPYC), summing to 21 s.", "Together these used 4.3 vCPU-minutes."]}}